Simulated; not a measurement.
{"formula": "Ba2InAl4Ge3", "space_group": "P-4m2", "property": "plasma frequency and Fermi velocity", "method": {"name": "r²SCAN", "program": "The DFT code and BoltzTraP2 26.3.1", "known_error": "In our tests on 28 metals, its plasma frequencies missed the measured ones by 13% in the median and were mostly too high, most of all in the magnets Fe and FeSn, at 1.7 and 2.6 times the measured."}, "notes": ["BoltzTraP2 interpolated the bands from 550 irreducible k-points. The sums over the Fermi surface are at 300 K, without spin–orbit coupling. The plasma frequency is Drude's, unscreened. All electrons are taken to have one mean free path λ, which isn't calculated. Correlations that make electrons heavier are left out."], "structure": {"cell": {"a": 4.823, "c": 10.325}, "sites": [["Ba", "2g", 0, 0.5, 0.2484], ["In", "1a", 0, 0, 0], ["Al", "1c", 0.5, 0.5, 0.5], ["Al", "1d", 0, 0, 0.5], ["Al", "2g", 0, 0.5, 0.8716], ["Ge", "1b", 0.5, 0.5, 0], ["Ge", "2g", 0, 0.5, 0.6169]], "relaxed_in": "r²SCAN", "starting_structure": "a calculated one from the Alexandria database"}, "values": {"plasma_frequency_eV": 4.76, "rms_fermi_velocity_1e5_m_per_s": 7.79, "resistivity_times_mean_free_path_1e-16_ohm_m2": 18.8, "lowest_plasma_frequency_eV": 1.26, "highest_plasma_frequency_eV": 5.76, "resistivity_times_mean_free_path_along_best_axis_1e-16_ohm_m2": 13.1, "resistivity_times_mean_free_path_along_worst_axis_1e-16_ohm_m2": 143}, "ground_state": {"method": "r²SCAN", "program": "dft", "energy_above_hull_meV_per_atom": 130, "magnetic_order": "none"}, "notes_on_the_results": {"notes": ["The plasma frequency is 5.76 eV in the ab plane and 1.26 along c, with a root mean square of 4.76. On their own k-mesh, these sums have 0.34 states per eV and atom at the Fermi level.", "The resistivity times λ is 13.1 × 10⁻¹⁶ Ω m² in the ab plane and 143 along c, with a harmonic mean of 18.8."]}, "run_times": {"this_property": ["r²SCAN single point with band energies (10 atoms, 192 k-points, bands at 40 k-points): 17 s on 4 vCPUs (Intel Xeon).", "r²SCAN single point with band energies, 6 runs (10 atoms, 192 k-points): from 11 s (bands at 105 k-points) to 21 s (bands at 550 k-points) on 16 vCPUs, summing to 94 s.", "BoltzTraP2, band interpolation and Boltzmann transport, 4 runs (10 atoms): from 8 s (6 bands, 550 irreducible k-points) to 10 s (6 bands, 228 irreducible k-points) on 4 vCPUs (Intel Xeon), summing to 36 s.", "Together these used 29 vCPU-minutes."]}}